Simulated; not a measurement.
{"formula": "CuSnSeF", "space_group": "P4/nmm", "property": "Mössbauer parameters", "of": {"nucleus": "119Sn"}, "method": {"name": "r²SCAN", "program": "dft", "known_error": "In our tests its isomer shifts missed 27 measured ones by 0.12 mm/s on average, and its splittings were typically a quarter off, and too large for tin(II)."}, "notes": ["The parameters are for atoms at rest. Velocities are for the γ ray of 23.87 keV. The splitting has the sign of eQVzz, for the excited level's tabulated quadrupole moment Q of −132 mb (Stone, IAEA, INDC(NDS)-0833, 2021).", "The isomer shift is against CaSnO₃ or SnO₂, from the density at the nucleus by a straight line that is fitted to the measured shifts of 27 sites. How well it ranks similar crystals hasn't been tested.", "Spin–orbit coupling is left out, which can move the gradients at and beside Sn. In our tests it moved some heavy elements' by next to nothing, and Bi's in Bi₂Se₃ by over half.", "The remaining notes are on the crystal's structure and ground state.", "r²SCAN puts Cu's and Ag's filled d levels too high, so such a compound's gap is typically 0.6 to 1.1 eV too narrow, and can close."], "structure": {"origin_choice": 2, "cell": {"a": 3.959, "c": 9.03}, "sites": [["Cu", "2a", 0.75, 0.25, 0], ["Sn", "2c", 0.25, 0.25, 0.3337], ["Se", "2c", 0.25, 0.25, 0.8288], ["F", "2b", 0.75, 0.25, 0.5]], "relaxed_in": "r²SCAN", "starting_structure": "a calculated one from the Open Quantum Materials Database"}, "values": {"sites": {"Sn": {"isomer_shift_mm_per_s": 4.25, "quadrupole_splitting_mm_per_s": -0.34, "Vzz_1e21_V_per_m2": 4.07, "asymmetry": 0, "Vzz_axis": "along c"}}}, "ground_state": {"method": "r²SCAN", "program": "dft", "energy_above_hull_meV_per_atom": 111, "magnetic_order": "none"}, "notes_on_the_results": {"notes": ["By Löwdin's projections, Sn's valence shell holds 1.92 s and 1.29 p electrons, of which the p orbital along the axis of Vzz holds 0.41 electrons, and the two across it 0.44 each on average. These counts move charge from anions to cations, so they compare only between sites with like neighbours, and to about 0.03 electron. In our tests an imbalance of under 0.2 electron followed the gradient poorly. In a few test crystals an s electron was worth about +3.6 mm/s of shift, and a p electron −0.4."]}, "run_times": {"this_property": ["r²SCAN single point with electric field gradients (8 atoms, 256 k-points): 11 s on 4 vCPUs (AMD EPYC).", "r²SCAN single point (8 atoms, 256 k-points): 11 s on 4 vCPUs (AMD EPYC).", "Together these used 88 vCPU-seconds."]}}